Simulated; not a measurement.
{"formula": "AgGaS1.5Se0.5", "space_group": "I-42d", "property": "random alloy", "of": {"alloy": "AgGa(S1-xSex)2", "x": 0.25}, "method": {"name": "r²SCAN on a special quasirandom cell of 96 atoms, at 0 K and without the entropy of mixing; the gap is HSE06's without spin–orbit coupling, self-consistent on one k-point, plus what a dense mesh adds in the end members, and with degenerate band edges averaged", "program": "The DFT code, and icet 4.0 for the arrangement", "known_error": "In our tests on 14 alloys of tetrahedral semiconductors, the gap (with spin–orbit coupling, where that was calculated) was on average 0.2 eV narrower than the measured one (mostly at low temperature); outside the nitrides the bowing was on average 0.1 eV off, and usually too small; and six alloys' interaction parameters lay on average 0.03 eV from those fitted to phase diagrams, usually above."}, "notes": ["The gap with spin–orbit coupling is HSE06's, less the 0.02 eV that the coupling takes from the end members' gaps in r²SCAN, in proportion.", "The distances are means over each shared site's 4 nearest atoms.", "The formation energy is relative to fcc Ag, α-Ga, trigonal Se and orthorhombic S₈."], "caution": "Some of these results are doubtful; see the notes after them.", "structure": {"cell": {"a": 5.818, "c": 10.536}, "sites": [["Ag", "4a", 0, 0, 0], ["Ga", "4b", 0, 0, 0.5], [{"S": 0.75, "Se": 0.25}, "8d", 0.2873, 0.25, 0.125]], "relaxed_in": "r²SCAN", "starting_structure": "one between the relaxed AgGaS2 and AgGaSe2, both begun in the structure of AgGaS2, which is a measured one from the Crystallography Open Database"}, "values": {"band_gap_eV": 2.02, "band_gap_with_spin_orbit_eV": 2.0, "gap_type": "direct", "valence_top_at": "Γ", "conduction_bottom_at": "Γ", "bowing_at_this_x_eV": 0.11, "end_members_gaps_in_this_structure_eV": {"AgGaS2": 2.25, "AgGaSe2": 1.4}, "mixing_energy_meV_per_atom": 3.7, "interaction_parameter_eV_per_shared_site": 0.039, "formation_energy_eV_per_atom": -0.607, "density_g_per_cm3": 4.94, "volume_Å3_per_atom": 22.29, "volume_above_vegards_law_percent": -0.2, "mean_nearest_neighbour_distances_Å": {"Ag–S": 2.55, "Ag–Se": 2.67, "Ga–S": 2.29, "Ga–Se": 2.4}}, "ground_state": {"method": "r²SCAN", "program": "dft", "energy_above_hull_meV_per_atom": 4}, "notes_on_the_results": {"notes": ["The structure is the supercell's average, in AgGaS2's symmetry, and the atoms lie up to 0.26 Å from its sites. A learned potential took the relaxation's first steps, and DFT finished it.", "Another structure of this formula, one from the Materials Project in space group C2, lies 1 meV per atom below the crystal, which counts as a tie, and has nearly the same volume."]}, "run_times": {"this_property": ["r²SCAN single point, 2 runs (8 atoms): 9 s (75 k-points, spin-polarised) and 10 s (245 k-points) on 4 vCPUs (AMD EPYC).", "r²SCAN relaxation (8 atoms, 75 k-points, 5 steps): 10 s on 4 vCPUs (AMD EPYC).", "r²SCAN single point with band energies, 2 runs (8 atoms, 75 k-points): 6 s (bands at 3 k-points) and 9 s (bands at 38 k-points) on 4 vCPUs (AMD EPYC).", "The learned potential PET-MAD, first guess at the structure, which DFT may not use (8 atoms): 10 s on 4 vCPUs (Intel Xeon).", "r²SCAN single point, 5 runs (8 atoms): from 15 s (6×6×6 k-mesh) to 23 s (96 k-points) on 4 vCPUs (Intel Xeon), summing to 86 s.", "r²SCAN relaxation (8 atoms, 5×5×5 k-mesh, 4 steps): 18 s on 4 vCPUs (Intel Xeon).", "r²SCAN relaxation (96 atoms, 2×2×2 k-mesh, 4 steps): 3.8 min on 16 vCPUs (Intel Xeon).", "r²SCAN single point with band energies, 4 runs (8 atoms): from 7 s (12 k-points, bands at 4 k-points) to 28 s (5×5×5 k-mesh, bands at 70 k-points) on 4 vCPUs (Intel Xeon), summing to 57 s.", "r²SCAN single point with band energies (96 atoms, 1 k-point, bands at 1 k-point): 23 s on 16 vCPUs (Intel Xeon).", "The learned potential PET-MAD, relaxations of the shaken end members, with the choice of their supercell (96 atoms): 35 s on 4 vCPUs (Intel Xeon).", "HSE06 single point with band energies, 4 runs (8 atoms, bands at 4 k-points): from 21 s (12 k-points) to 43 s (75 k-points) on 16 vCPUs (Intel Xeon), summing to 1.9 min.", "icet and the learned potential PET-MAD, search for a special quasirandom structure, and its relaxation to start DFT from (96 atoms): 42 s on 4 vCPUs (Intel Xeon).", "r²SCAN+SOC single point with band energies, 2 runs (8 atoms, 12 k-points, bands at 4 k-points): 17 to 28 s each on 4 vCPUs (Intel Xeon).", "HSE06 single point with unfolded bands (96 atoms, 1 k-point, bands at 1 k-point): 29 min on 32 vCPUs (Intel Xeon).", "Together these used 17 vCPU-hours.", "Its runs, timed or not, include those on its pure end members."]}}